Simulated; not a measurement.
{"formula": "K3Tm2BiSe6", "space_group": "C2/m", "property": "electric field gradients and quadrupole couplings", "method": {"name": "r²SCAN+rVV10", "program": "our DFT code", "known_error": "In our tests on 74 crystals, 83 quadrupole couplings of various elements lay typically 10% from the measured ones, and within 25% four times in five, though small ones can be far off."}, "notes": ["The gradients are for atoms at rest. Vzz is the tensor's principal value of largest size. A coupling is the size of eQVzz/h, for the isotope's tabulated quadrupole moment Q (Stone, IAEA, INDC(NDS)-0833, 2021, and for Bi arXiv:2503.19488). A site's number counts its element's sites in the structure's order. The gradients are calculated with harder PAW data than usual, which can change the gradients at elements other than Bi by about a tenth.", "Spin–orbit coupling is left out, which can move the gradients at and beside Bi. In our tests it moved some heavy elements' by next to nothing, and Bi's in Bi₂Se₃ by over half.", "Any hyperfine field from the 4f moments of Tm is left out.", "The remaining notes are on the crystal's structure and ground state.", "Tm is calculated as trivalent, with its 4f electrons held in the core, so their moment and levels are left out. Its PAW file is pslibrary's, regenerated with an added f projector that was set by agreement with VASP.", "Tm's empty 4f level may really lie below the conduction band, and narrow the gap.", "Without spin–orbit coupling, the gap in r²SCAN+rVV10 of a compound of Pb, Bi or Po can be far wider than the real one, as it is in PbTe and Bi₂Te₃.", "With spin–orbit coupling a gap in r²SCAN+rVV10 is usually too narrow, so it needn't be nearer the real one than the gap without.", "The ground state's values with spin–orbit coupling are our DFT code's without it, plus the changes that VASP finds in r²SCAN, since our DFT code can't add it with our PAW files that hold 4f electrons in the core."], "caution": "The crystal's structure or ground state is in some doubt; see the notes after the results.", "values": {"sites": {"K1": {"Vzz_1e21_V_per_m2": -1.42, "asymmetry": 0.13, "isotope": "39K", "quadrupole_coupling_size_MHz": 2.08, "highest_NQR_line_MHz": 1.04}, "K2": {"Vzz_1e21_V_per_m2": -1.4, "asymmetry": 0.05, "isotope": "39K", "quadrupole_coupling_size_MHz": 2.05, "highest_NQR_line_MHz": 1.02}, "Tm": {"Vzz_1e21_V_per_m2": null}, "Bi": {"Vzz_1e21_V_per_m2": -7.04, "asymmetry": 0.0, "Vzz_axis": "at 58° to its shortest bond (to Se)", "isotope": "209Bi", "quadrupole_coupling_size_MHz": 71.9, "highest_NQR_line_MHz": 12.0}, "Se1": {"Vzz_1e21_V_per_m2": 12.2, "asymmetry": 0.04}, "Se2": {"Vzz_1e21_V_per_m2": 12.3, "asymmetry": 0.03}}}, "structure": {"cell": {"a": 7.224, "b": 12.511, "c": 7.921, "beta": 107.7}, "sites": [["K", "2a", 0, 0, 0], ["K", "4g", 0, 0.3369, 0], ["Tm", "4h", 0, 0.1671, 0.5], ["Bi", "2d", 0, 0.5, 0.5], ["Se", "4i", 0.2247, 0, 0.7069], ["Se", "8j", 0.2415, 0.328, 0.7082]], "relaxed_in": "r²SCAN+rVV10", "starting_structure": "a calculated one from the Alexandria database"}, "ground_state": {"method": "r²SCAN+rVV10", "program": "our DFT code", "energy_above_hull_meV_per_atom": 1, "magnetic_order_without_4f_moments": "none"}, "notes_on_the_results": {"notes": ["In 10²¹ V/m², Vzz comes out as +2.26 (asymmetry 0.03) at Tm. That isn't given as a value, since the 4f electrons are frozen as a round shell, which leaves out their own gradient.", "By Löwdin's projections, Bi's p orbital along the axis of Vzz holds 0.77 electrons, and the two across it 0.72 each on average. These counts move charge from anions to cations, so they compare only between sites with like neighbours, and to about 0.03 electron. In our tests an imbalance of under 0.2 electron followed the gradient poorly.", "The remaining notes are on the crystal's structure and ground state.", "The ground state's band edges weren't searched for again with spin–orbit coupling, so its gap with that may be too wide."]}, "run_times": {"this_property": ["Our DFT code, r²SCAN+rVV10 single point with electric field gradients (12 atoms, 5×5×5 k-mesh, 800 eV cutoff): 31 s on 16 vCPUs (Intel Xeon).", "Our DFT code, r²SCAN+rVV10 single point (12 atoms, 5×5×5 k-mesh): 10 s on 16 vCPUs (AMD EPYC).", "Together these used 11 vCPU-minutes."]}}